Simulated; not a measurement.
{"formula": "HoMoO4Cl", "space_group": "C2/m", "property": "Bader charges", "method": {"name": "r²SCAN, with Bader's analysis of the density", "program": "our DFT code", "known_error": "In our tests on ten compounds of lanthanides with 4f in the core, our DFT code's charge on the lanthanide was 0.03 to 0.08 e higher than VASP's, and no other element's differed by more."}, "notes": ["Sites are numbered by element in the order of the structure's list, and are given only where an element's atoms differ by 0.05 e or more.", "A Bader charge is not an oxidation state: in a salt it's usually smaller, and in an alloy it also counts how the atoms share the space.", "Our own script averages the atoms' charges, and gives any maximum of the density on a bond between two like atoms of a non-metal or metalloid to those atoms.", "The remaining notes are on the crystal's structure and ground state.", "Ho is calculated as trivalent, with its 4f electrons held in the core, so their moment and levels are left out. Its PAW file is pslibrary's, regenerated with an added f projector that was set by agreement with VASP.", "The gap in r²SCAN is usually too narrow, but the 4f levels that are left out, above all Pr's and Tb's, can really lie inside a wide gap, and make the real one narrower still."], "values": {"mean_charges_e": {"Ho": 2.27, "Mo": 2.77, "O": -1.08, "Cl": -0.74}, "charges_of_unlike_sites_e": {"O1": -1.02, "O2": -1.05, "O3": -1.12}, "mean_basin_volumes_Å3": {"Ho": 13.0, "Mo": 10.9, "O": 15.8, "Cl": 30.4}}, "structure": {"cell": {"a": 10.189, "b": 7.191, "c": 6.801, "beta": 107.34}, "sites": [["Ho", "4i", 0.2229, 0, 0.1104], ["Mo", "4i", 0.3625, 0, 0.7314], ["O", "4i", 0.2955, 0, 0.4644], ["O", "4i", 0.4576, 0, 0.1996], ["O", "8j", 0.2003, 0.3098, 0.1533], ["Cl", "4i", 0.0091, 0, 0.764]], "relaxed_in": "r²SCAN", "starting_structure": "a calculated one from the Materials Project"}, "ground_state": {"method": "r²SCAN", "program": "our DFT code", "energy_above_hull_meV_per_atom": 0, "magnetic_order_without_4f_moments": "none"}, "run_times": {"this_property": ["Our DFT code, r²SCAN single point with Bader charges (14 atoms, 180 k-points): 9 s on 16 vCPUs (AMD EPYC)."]}}